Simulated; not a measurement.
{"formula": "Ba3CoO4", "space_group": "C2/c", "property": "infrared spectrum", "method": {"name": "r²SCAN+U (U = 2.3 eV on Co), from the harmonic vibrations at Γ and the Born charges, with those charges from Berry phases, and with the electronic permittivity in HSE06", "program": "dft", "known_error": "In our tests of r²SCAN on 200 measured infrared and Raman lines of 41 crystals, half of the frequencies were within 1.6% and nine in ten within 7%, soft ones worst, but no intensity was compared with a measurement; none of those tests was on a magnet."}, "notes": ["In our tests HSE06's electronic permittivity was 5% below the measured one in MnO, and 7 to 25% below PBEsol+U's in four oxides.", "By symmetry, the optical modes are 9Ag + 12Bg, seen in Raman spectra alone; and 11Au + 13Bu, seen in infrared spectra alone.", "Only a few kinds of bond are examined in naming a mode's motion, so it may also stretch others.", "The lines are at their harmonic, transverse frequencies, and a negative one is imaginary. Stability away from Γ wasn't calculated. Intensities are areas, averaged over directions and for a mole of the formula as it's written. A relative one has the largest as 100, and is null where symmetry forbids the line. Brackets give the direction of the field that is absorbed. Only the main shares of the kinetic energy are given.", "The remaining notes are on the crystal's structure and ground state.", "In our tests on oxides, the gap in r²SCAN with a U missed measured ones by 0.5 eV on average, and was about as often too wide as too narrow.", "r²SCAN+U can choose the wrong magnetic order, or give one to a crystal that really has none.", "With a U, an order of the d orbitals can distort a crystal far more than it really does."], "caution": "Some of these results are doubtful; see the notes after them.", "values": {"infrared_active_lines": 24, "strongest_line_cm-1": null, "as_calculated_for_the_unstable_structure": {"strongest_line_cm-1": null, "its_intensity_km_per_mol": null, "total_intensity_km_per_mol": 5820, "highest_polar_longitudinal_frequency_cm-1": 624, "lines": [{"frequency_cm-1": -229, "symmetry": "Bu (⊥ b)", "relative_intensity": 100, "raman_active": false, "kinetic_energy": "O 67%, Co 30%", "motion": "bends CoO₃ groups"}, {"frequency_cm-1": -181, "symmetry": "Bg", "relative_intensity": null, "raman_active": true, "kinetic_energy": "O 49%, Co 40%", "motion": "bends CoO₃ groups"}, {"frequency_cm-1": 57, "symmetry": "Ag", "relative_intensity": null, "raman_active": true, "kinetic_energy": "Ba 98%"}, {"frequency_cm-1": 63, "symmetry": "Bg", "relative_intensity": null, "raman_active": true, "kinetic_energy": "Ba 99%"}, {"frequency_cm-1": 67, "symmetry": "Bu (⊥ b)", "relative_intensity": 4, "raman_active": false, "kinetic_energy": "Ba 90%"}, {"frequency_cm-1": 67, "symmetry": "Au (∥ b)", "relative_intensity": 0, "raman_active": false, "kinetic_energy": "Ba 99%"}, {"frequency_cm-1": 72, "symmetry": "Ag", "relative_intensity": null, "raman_active": true, "kinetic_energy": "Ba 100%"}, {"frequency_cm-1": 73, "symmetry": "Bg", "relative_intensity": null, "raman_active": true, "kinetic_energy": "Ba 97%"}, {"frequency_cm-1": 85, "symmetry": "Bu (⊥ b)", "relative_intensity": 17, "raman_active": false, "kinetic_energy": "Ba 70%, Co 18%"}, {"frequency_cm-1": 89, "symmetry": "Ag", "relative_intensity": null, "raman_active": true, "kinetic_energy": "Ba 100%"}, {"frequency_cm-1": 95, "symmetry": "Bg", "relative_intensity": null, "raman_active": true, "kinetic_energy": "Ba 74%, Co 22%"}, {"frequency_cm-1": 102, "symmetry": "Bu (⊥ b)", "relative_intensity": 8, "raman_active": false, "kinetic_energy": "Ba 49%, O 28%, Co 24%"}, {"frequency_cm-1": 109, "symmetry": "Ag", "relative_intensity": null, "raman_active": true, "kinetic_energy": "Ba 59%, Co 31%"}, {"frequency_cm-1": 113, "symmetry": "Au (∥ b)", "relative_intensity": 1, "raman_active": false, "kinetic_energy": "Ba 97%"}, {"frequency_cm-1": 122, "symmetry": "Bg", "relative_intensity": null, "raman_active": true, "kinetic_energy": "Co 54%, Ba 26%, O 19%", "motion": "shifts CoO₃ groups"}, {"frequency_cm-1": 126, "symmetry": "Bu (⊥ b)", "relative_intensity": 22, "raman_active": false, "kinetic_energy": "Ba 65%, O 20%"}, {"frequency_cm-1": 128, "symmetry": "Au (∥ b)", "relative_intensity": 7, "raman_active": false, "kinetic_energy": "Ba 81%"}, {"frequency_cm-1": 135, "symmetry": "Bg", "relative_intensity": null, "raman_active": true, "kinetic_energy": "O 48%, Ba 36%, Co 16%"}, {"frequency_cm-1": 135, "symmetry": "Au (∥ b)", "relative_intensity": 6, "raman_active": false, "kinetic_energy": "O 90%", "motion": "turns CoO₃ groups"}, {"frequency_cm-1": 148, "symmetry": "Bu (⊥ b)", "relative_intensity": 12, "raman_active": false, "kinetic_energy": "O 79%"}, {"frequency_cm-1": 158, "symmetry": "Bu (⊥ b)", "relative_intensity": 15, "raman_active": false, "kinetic_energy": "O 53%, Ba 31%, Co 15%"}, {"frequency_cm-1": 160, "symmetry": "Bg", "relative_intensity": null, "raman_active": true, "kinetic_energy": "Ba 77%"}, {"frequency_cm-1": 164, "symmetry": "Ag", "relative_intensity": null, "raman_active": true, "kinetic_energy": "Ba 41%, Co 34%, O 25%", "motion": "shifts CoO₃ groups"}, {"frequency_cm-1": 165, "symmetry": "Au (∥ b)", "relative_intensity": 28, "raman_active": false, "kinetic_energy": "Ba 36%, O 35%, Co 29%"}, {"frequency_cm-1": 166, "symmetry": "Bg", "relative_intensity": null, "raman_active": true, "kinetic_energy": "Ba 63%, Co 24%"}, {"frequency_cm-1": 173, "symmetry": "Bu (⊥ b)", "relative_intensity": 27, "raman_active": false, "kinetic_energy": "O 69%, Ba 19%"}, {"frequency_cm-1": 183, "symmetry": "Bu (⊥ b)", "relative_intensity": 18, "raman_active": false, "kinetic_energy": "O 83%"}, {"frequency_cm-1": 211, "symmetry": "Ag", "relative_intensity": null, "raman_active": true, "kinetic_energy": "O 99%", "motion": "turns CoO₃ groups"}, {"frequency_cm-1": 212, "symmetry": "Bg", "relative_intensity": null, "raman_active": true, "kinetic_energy": "O 88%", "motion": "turns CoO₃ groups"}, {"frequency_cm-1": 212, "symmetry": "Au (∥ b)", "relative_intensity": 49, "raman_active": false, "kinetic_energy": "O 83%, Co 17%"}, {"frequency_cm-1": 217, "symmetry": "Au (∥ b)", "relative_intensity": 0, "raman_active": false, "kinetic_energy": "O 98%"}, {"frequency_cm-1": 221, "symmetry": "Bu (⊥ b)", "relative_intensity": 18, "raman_active": false, "kinetic_energy": "O 98%"}, {"frequency_cm-1": 234, "symmetry": "Bu (⊥ b)", "relative_intensity": 18, "raman_active": false, "kinetic_energy": "O 75%, Co 25%", "motion": "bends CoO₃ groups"}, {"frequency_cm-1": 235, "symmetry": "Bg", "relative_intensity": null, "raman_active": true, "kinetic_energy": "O 95%", "motion": "turns CoO₃ groups"}, {"frequency_cm-1": 257, "symmetry": "Bg", "relative_intensity": null, "raman_active": true, "kinetic_energy": "O 82%, Co 18%", "motion": "bends CoO₃ groups"}, {"frequency_cm-1": 260, "symmetry": "Au (∥ b)", "relative_intensity": 3, "raman_active": false, "kinetic_energy": "O 99%"}, {"frequency_cm-1": 273, "symmetry": "Ag", "relative_intensity": null, "raman_active": true, "kinetic_energy": "O 88%", "motion": "bends CoO₃ groups"}, {"frequency_cm-1": 327, "symmetry": "Bu (⊥ b)", "relative_intensity": 3, "raman_active": false, "kinetic_energy": "O 99%"}, {"frequency_cm-1": 353, "symmetry": "Au (∥ b)", "relative_intensity": 3, "raman_active": false, "kinetic_energy": "O 94%"}, {"frequency_cm-1": 511, "symmetry": "Ag", "relative_intensity": null, "raman_active": true, "kinetic_energy": "O 78%, Co 21%", "motion": "stretches Co–O antisymmetrically"}, {"frequency_cm-1": 518, "symmetry": "Bg", "relative_intensity": null, "raman_active": true, "kinetic_energy": "O 87%", "motion": "stretches Co–O antisymmetrically"}, {"frequency_cm-1": 523, "symmetry": "Au (∥ b)", "relative_intensity": 43, "raman_active": false, "kinetic_energy": "O 82%, Co 18%", "motion": "stretches Co–O antisymmetrically"}, {"frequency_cm-1": 543, "symmetry": "Bu (⊥ b)", "relative_intensity": 48, "raman_active": false, "kinetic_energy": "O 88%", "motion": "stretches Co–O antisymmetrically"}, {"frequency_cm-1": 597, "symmetry": "Ag", "relative_intensity": null, "raman_active": true, "kinetic_energy": "O 99%", "motion": "stretches Co–O symmetrically"}, {"frequency_cm-1": 611, "symmetry": "Au (∥ b)", "relative_intensity": 4, "raman_active": false, "kinetic_energy": "O 99%", "motion": "stretches Co–O symmetrically"}]}}, "structure": {"cell": {"a": 11.942, "b": 7.858, "c": 7.214, "beta": 118.21}, "sites": [["Ba", "4e", 0, 0.6681, 0.25], ["Ba", "8f", 0.2055, 0.0378, 0.6635], ["Co", "4e", 0, 0.2578, 0.25], ["O", "4c", 0.25, 0.25, 0], ["O", "4e", 0, 0.0153, 0.25], ["O", "8f", 0.1181, 0.3615, 0.4889]], "relaxed_in": "r²SCAN+U (U = 2.3 eV on Co)", "starting_structure": "a guess, made by putting other elements into another crystal's structure, and relaxing or resizing it with learned potentials"}, "ground_state": {"method": "r²SCAN+U", "program": "dft", "energy_above_hull_meV_per_atom": 17, "magnetic_order": "ferromagnetic", "kind_of_order_is_decided_in_this_method": false}, "notes_on_the_results": {"notes": ["The mode at 229i cm⁻¹ would give the strongest line if its frequency were real. No line or strength counts as a value, since the structure is unstable.", "The Born charges, as means over directions and each element's atoms, are 2.75 for Ba, 1.89 for Co and −2.53 for O. A line's dipole needn't follow from the mean Born charges, since their principal values run from −0.42 to 4.15 for Co and from −3.49 to −1.64 for O.", "An imaginary frequency means that in r²SCAN+U the crystal would distort along that vibration. Moving the atoms along the vibration at 229i cm⁻¹ would lower the space group to Cc.", "The remaining notes are on the crystal's structure and ground state.", "The crystal's relaxation began in space group R-3c with 16 atoms in the primitive cell, and didn't keep that symmetry.", "The magnetic order is undecided, since the lowest states are too close to rank with confidence.", "The gap depends on the order: in r²SCAN+U and on the same k-points, another state, with opposed spins and no net moment, has a gap that is 0.09 eV wider."]}, "run_times": {"this_property": ["r²SCAN+U finite-difference Γ-point phonons with their ground state (16 atoms, 48 k-points, spin-polarised): 13 min on 16 vCPUs (Intel Xeon).", "r²SCAN+U single point with Berry-phase polarisation, 25 runs (16 atoms, 4×4×4 k-mesh, spin-polarised): 20 to 81 s each on 16 vCPUs, summing to 18 min.", "HSE06 single point (16 atoms, 18 k-points, spin-polarised): 3.0 min on 16 vCPUs (Intel Xeon).", "HSE06 DFPT permittivity and Born charges with their ground state (16 atoms, 18 k-points, further k-points of its own for the field's response, spin-polarised): 7.5 min on 32 vCPUs (Intel Xeon).", "Together these used 13 vCPU-hours."]}}